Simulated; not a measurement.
{"property": "migration barrier, by several methods", "host": "HfO2", "host_structure": "polar orthorhombic", "defect": "interstitial Fe", "charge": 3, "unpaired_electrons": 1, "definition": "The highest point of the lowest path that was found on which the guest can travel without end in at least one direction, counted from the defect's lowest form (a form is a relaxed local minimum), at a fixed charge and spin. As for diffusion in equilibrium, the path needn't pass through that form, though a guest that starts there has to get out of it first. The guest may take a host atom's site while that atom stays beside it (within 3.3 Å for the lowest form, unless the path has a lower one, and about 4.7 Å on the way, or 0.3 Å more in the larger cell). It leaves out the energy to form the defect, and any trapping at others. That path is r²SCAN's, for travel along [0 0 1]. A rough first look in r²SCAN tried the charges +3, +2, +1 and 0. This one was taken as the lowest of those over part of the gap. It needn't be the stable one at a given Fermi level.", "in_every_method": "The structures are r²SCAN's, in fixed supercells on the host's r²SCAN lattice, and the other methods' values are at those. A method shares the doubts of those that it builds on. There is no zero-point, thermal or spin–orbit term, and the two functionals have no added dispersion term. The number of unpaired electrons is held. A charged cell has a uniform background, and no correction, which would nearly cancel in a barrier.", "check_against_measurements": "The only measured barriers of interstitials in oxides were of H, Li and He in TiO₂, SnO₂ and In₂O₃. The methods agreed far better with each other than with those. The search can miss a lower form or path, which no later method would mend, and a measured barrier can include trapping or be along a harder direction.", "methods": [{"method": "r²SCAN", "program": "dft", "how": "Plane-wave PAW DFT, on the host's r²SCAN lattice, with the supercell fixed and all atoms free. Forms were relaxed from many starts and joined by climbing-image elastic bands, in r²SCAN at 420 eV, in 96 sites with one mean-value k-point. The search then went on from its low forms and hops in 288 sites with the Γ point. In all it took 351 relaxations and 247 bands in r²SCAN. r²SCAN's barrier is from single points on the deciding structures, at 520 eV with one mean-value k-point. Those runs were made earlier, and aren't among the times below.", "known_error": "It missed 5 measured barriers in oxides by 0.42 eV on average (at worst 1.16 too low).", "doubts": ["Some of these results are doubtful; see the notes after them."], "barrier_eV": 3.11, "notes_on_the_results": {"doubts": ["If the spin changes on the way, to 5 unpaired electrons, the barrier in r²SCAN could be as low as 2.20 eV. The crossing between the spins wasn't calculated.", "If the spin changes on the way, to 5 unpaired electrons, the barrier in HSE06 could be as low as 2.04 eV. The crossing between the spins wasn't calculated. That was in the earlier runs, in which HSE06 also relaxed the structures.", "If the spin changes on the way, to 3 unpaired electrons, the barrier in r²SCAN in the smaller cell could be as low as 2.30 eV. The crossing between the spins wasn't calculated."]}}, {"method": "HSE06", "program": "dft", "how": "r²SCAN's value, plus the change from r²SCAN to HSE06 in self-consistent single points, in 96 sites at 520 eV with one mean-value k-point.", "known_error": "It missed 5 measured barriers in oxides by 0.44 eV on average (at worst 1.17 too low).", "barrier_eV": 3.38}, {"method": "RPA+ on r²SCAN's orbitals", "program": "dft", "how": "r²SCAN's value, plus the change from r²SCAN to exact exchange with random-phase correlation and a local short-range correction, evaluated once on r²SCAN's orbitals. That is for the whole cell of 96 sites at 500 eV, without the cores' correlation, at the one k-point (½, ½, 0).", "known_error": "It missed 5 measured barriers in oxides by 0.47 eV on average (at worst 1.16 too low). Another k-point moved its change by up to 0.24 eV in a test with a small gap, and by 0.03 or less in four others.", "barrier_eV": 3.32, "each_run_with_its_scf": ["88.1 minutes on 60 vCPUs, with 55 GiB", "43.6 minutes on 60 vCPUs, with 56 GiB"]}, {"method": "RPA+ on HSE06's orbitals", "program": "dft", "how": "HSE06's value, plus the change from HSE06 to exact exchange with random-phase correlation and a local short-range correction, evaluated once on HSE06's orbitals. That is for the whole cell of 96 sites at 500 eV, without the cores' correlation, at the one k-point (½, ½, 0).", "known_error": "It missed 5 measured barriers in oxides by 0.47 eV on average (at worst 1.16 too low). Other k-points moved its change by up to 0.05 eV in five hops in Si and Ge.", "barrier_eV": 3.38, "each_run_with_its_scf": ["55.7 minutes on 60 vCPUs, with 76 GiB", "119.0 minutes on 60 vCPUs, with 76 GiB"]}, {"method": "CCSD(T) embedded in RPA+", "program": "dft", "how": "The value in RPA+ on HSE06's orbitals, plus the change when coupled cluster with singles, doubles and perturbative triples replaces it for a region around the defect, in the same cell and at the same k-point. It keeps about 8 to 11 virtual natural orbitals for each occupied one, with an MP2 correction for more. The rest of the crystal stays in RPA+.", "known_error": "It missed 5 measured barriers in oxides by 0.46 eV on average (at worst 1.13 too low). A larger region or more virtual orbitals moved it by up to 0.03 eV in five simple closed-shell hops.", "why_null": "It wasn't run, since a region of whole shells, with all the nearest neighbours of the atoms that change, would have over about 33 occupied orbitals, the limit that was set for these machines' memory.", "barrier_eV": null}], "structures": {"about": "r²SCAN's places in the smaller cell, in Å, of the atoms near the change, at the minimum and then at the saddle, where like atoms are paired by nearness. The saddle needn't lie beside the minimum, so the arrows needn't show a single hop, and an atom's periodic image may be nearer to the guest than the place that is shown.", "unit_cell_ang": [[5.246, 0.0, 0.0], [0.0, 5.03, 0.0], [0.0, 0.0, 5.059]], "supercell_ang": [[10.493, 0.0, 0.0], [5.246, 10.061, 0.0], [5.246, 0.0, 10.118]], "atoms": ["Fe 0.00 0.00 0.00 → 0.83 0.40 1.00", "O 1.09 -1.23 0.94 → 0.99 -1.37 0.83", "O 2.80 0.80 1.57 → 2.41 0.69 1.75", "O 0.03 1.32 1.38 → -0.13 1.64 1.84", "O -1.30 0.84 -0.99 → -1.22 0.68 -0.78", "O 1.22 1.32 -0.84 → 1.28 1.34 -0.54", "O 0.47 -1.15 -1.43 → 0.68 -1.24 -1.59", "O -1.35 -1.17 0.83 → -1.80 -1.60 1.08", "Hf 2.52 -0.24 -0.22 → 2.46 -0.48 -0.60", "Hf -0.84 -0.11 2.58 → -1.15 -0.21 2.56", "Hf -0.49 2.65 -0.28 → -0.56 2.54 -0.25", "Hf -0.45 -2.73 -0.24 → -0.46 -2.62 -0.27", "Hf 1.86 2.44 2.26 → 1.83 2.63 2.38", "O 0.56 -1.28 3.54 → 0.52 -1.18 3.43", "Hf -0.86 -0.27 -2.86 → -0.80 -0.28 -2.77", "O -2.08 -1.59 -1.51 → -1.99 -1.64 -1.50", "Hf -3.10 -0.23 -0.19 → -3.07 -0.27 -0.23", "O -2.57 0.78 1.67 → -2.68 0.76 1.64", "O 3.65 -1.53 1.05 → 3.48 -1.54 0.90"]}, "run_times": ["r²SCAN single point, in the DFT code, 2 runs (97 atoms): 45 to 48 s each on 16 vCPUs (AMD EPYC).", "HSE06 single point, in the DFT code, 2 runs (97 atoms): 349 to 361 s each on 16 vCPUs (AMD EPYC).", "RPA+ single point on r²SCAN's orbitals, in the DFT code, 2 runs (97 atoms): 2,616 to 5,288 s each on 60 vCPUs (AMD EPYC, Intel Xeon).", "RPA+ single point on HSE06's orbitals, in the DFT code, 2 runs (97 atoms): 3,345 to 7,144 s each on 60 vCPUs (AMD EPYC, Intel Xeon)."]}